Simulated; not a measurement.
{"formula": "Be2SiO4", "space_group": "R-3", "property": "relaxed structure and ground state", "method": {"name": "PBE0", "program": "dft", "in_general": "The crystal is relaxed with density functional theory in a plane-wave PAW code, using PBE0, a hybrid functional with a quarter of exact exchange, with spin. DFT starts from a learned potential's guess (PET-MAD or PET-OMat) where that lies near the starting structure, and from the starting structure too where the guess goes far. A few collinear magnetic orders are tried wherever a moment survives, and the relaxation keeps the starting symmetry unless such an order lowers it. All this is at 0 K, for perfectly ordered crystals, without zero-point energy, spin–orbit coupling, a Hubbard U or long-range dispersion forces. Here r²SCAN relaxes each crystal first and searches its magnetic orders. PBE0 then relaxes it again on a coarser k-mesh, and its energy is corrected to the usual mesh by the change that r²SCAN shows between the two. In HSE06, where we tested it, that leaves an error of about 2 meV per atom in an insulator, and up to 20 in a metal. Where both functionals give a crystal no moments and a gap of over 0.15 eV, and r²SCAN shows that the coarser mesh displaces its structure, that is corrected in the same way."}, "structure": {"cell": {"a": 12.456, "c": 8.234}, "sites": [["Be", "18f", 0.0155, 0.2099, 0.4156], ["Be", "18f", 0.0172, 0.2116, 0.0844], ["Si", "18f", 0.0158, 0.2115, 0.75], ["O", "18f", 0, 0.6671, 0.5834], ["O", "18f", 0.0865, 0.2087, 0.5847], ["O", "18f", 0.0878, 0.2092, 0.2497], ["O", "18f", 0.0875, 0.2098, 0.9152]], "relaxed_in": "PBE0", "starting_structure": "a measured one from the Crystallography Open Database", "before_relaxation": {"space_group": "R-3", "cell": {"a": 12.472, "c": 8.251}, "sites": [["Be", "18f", 0.0159, 0.2102, 0.4156], ["Be", "18f", 0.0178, 0.2119, 0.0846], ["Si", "18f", 0.016, 0.2116, 0.7499], ["O", "18f", 0.0001, 0.6672, 0.5834], ["O", "18f", 0.0866, 0.2089, 0.5849], ["O", "18f", 0.0885, 0.2097, 0.2497], ["O", "18f", 0.0878, 0.2101, 0.915]]}}, "values": {"volume_Å3_per_atom": 8.78, "density_g_per_cm3": 2.97, "formation_energy_eV_per_atom": -2.901, "band_gap_eV": 8.67, "least_direct_gap_eV": 8.73, "magnetic_order": "none"}, "measured": ["Measured at an unlisted temperature: a = 12.472 Å and c = 8.251 Å (Downs and Gibbs, American Mineralogist 72, 769, 1987; COD 9001088). The relaxed volume is 0.5% smaller. In the measured cell, the relaxed fractional coordinates put every atom within 0.01 Å of its measured place."], "notes_on_the_results": {"notes": ["Relaxed Be₂SiO₄: space group R-3, 42 atoms in the primitive cell, 8.78 Å³ per atom, 2.97 g/cm³", "Neighbours: Be1 and Be2 have 4 O at 1.63 to 1.65 Å [BeO₄ tetrahedron, angles 108 to 114°]. Si has 4 O at 1.63 Å [SiO₄ tetrahedron]. O1, O2, O3 and O4 have 1 Si at 1.63 Å and 2 Be at 1.63 to 1.65 Å. The shortest Be–Be distance is 2.73 Å, Be–Si 2.75 Å and Si–Si 3.72 Å.", "Formation energy: −2.901 eV per atom, from hcp Be (space group P6_3/mmc), Si (space group Fd-3m) and O₂ molecules.", "Magnetism: no moments.", "r²SCAN had relaxed the crystal to 8.80 Å³ per atom.", "Band gap (PBE0): 8.67 eV, indirect, from a point near k = (0, 0, 0.39) to Γ. At their nearest, the two edges' k-points lie 0.30 Å⁻¹ apart. The least direct gap is 8.73 eV, at Γ. On this structure r²SCAN's gap is 6.72 eV, and its least direct gap is 6.77 eV. Here k is in the reciprocal axes of the conventional cell."]}, "run_times": {"this_calculation": ["The learned potential PET-MAD, first guess at the structure, which DFT may not use (42 atoms): 22 s on 4 vCPUs (AMD EPYC).", "r²SCAN single point, 3 runs (42 atoms): from 6 s to 7 s (both of those: 5×5×5 k-mesh) on 16 vCPUs (AMD EPYC), summing to 20 s.", "r²SCAN single point (42 atoms, 2×2×2 k-mesh): 4 s on 4 vCPUs (AMD EPYC).", "r²SCAN relaxation (42 atoms, 3×3×3 k-mesh, 4 steps): 7 s on 16 vCPUs (Intel Xeon).", "PBE0 relaxation (42 atoms, 2×2×2 k-mesh, 4 steps): 21 s on 16 vCPUs (AMD EPYC).", "r²SCAN single point with band energies, 3 runs (42 atoms, 3×3×3 k-mesh): from 6 s (bands at 7 k-points) to 12 s (bands at 51 k-points) on 16 vCPUs (Intel Xeon), summing to 25 s.", "PBE0 single point with band energies (42 atoms, 3×3×3 k-mesh, bands at 1 k-point): 35 s on 16 vCPUs (Intel Xeon).", "Together these used 31 vCPU-minutes."]}}